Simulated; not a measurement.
{"formula": "BaMnIrAs2", "space_group": "I-4m2", "property": "magnetic ground state among collinear orders", "method": {"name": "r²SCAN", "program": "dft", "known_error": "On metals of V to Ni other than oxides and halides in our tests, it told rightly whether a magnet has a net moment or is an antiferromagnet in 82 of 96, made strong magnets' net moments 14% too large on average, and gave moments to 13 of 22 that have no magnetic order. Its competing phases and elements may have used any of our builds. Put on one zero, their energies agreed within 0.13 meV per atom in nine of ten, but about one magnetic run in fifty ended in another state."}, "notes": ["The moments are spins alone, and a site's is that within a sphere whose radius is about 0.4 of its atom's shortest bond.", "The values with spin–orbit coupling rest on a further run, with no atom moved and the spins started along c. All the others leave it out.", "Plain r²SCAN's moments in the antiferromagnetic metals that we tested were about right where the measured ones are large, but 1 to 2 μB too high where those are about 2 μB or less. Plain r²SCAN also gives moments, small or large, to many metals that have no magnetic order."], "caution": "Some of these results are doubtful; see the notes after them.", "structure": {"cell": {"a": 4.035, "c": 13.265}, "sites": [["Ba", "2a", 0, 0, 0], ["Mn", "2c", 0, 0.5, 0.25], ["Ir", "2d", 0, 0.5, 0.75], ["As", "4e", 0, 0, 0.3599]], "relaxed_in": "r²SCAN", "starting_structure": "a calculated one from the Open Quantum Materials Database"}, "values": {"magnetic_order": "antiferromagnetic", "kind_of_order_is_decided_in_this_method": true, "net_moment_μB_per_formula_unit": 0.0, "site_moments_μB": {"Mn": [3.52, -3.52], "As": [0.07, -0.07, 0.0]}, "with_spin_orbit": {"sizes_of_spin_moments_μB": {"Mn": 3.52}}, "without_it_on_the_same_k_points": {"sizes_of_spin_moments_μB": {"Mn": 3.53}}, "list_of_orders": [{"order": "the ground state's order (spins opposed in half of the Mn–Mn pairs at 4.05 Å and half at 7.23 Å)", "energy_meV_per_magnetic_atom": -78}, {"order": "spins opposed in all of the Mn–Mn pairs at 4.05 Å and half at 7.23 Å", "energy_meV_per_magnetic_atom": -37}, {"order": "parallel spins", "energy_meV_per_magnetic_atom": 0}, {"order": "spins opposed in none of the Mn–Mn pairs at 4.05 Å and all at 7.23 Å", "energy_meV_per_magnetic_atom": 28}]}, "ground_state": {"method": "r²SCAN", "program": "dft", "energy_above_hull_meV_per_atom": 74}, "notes_on_the_results": {"notes": ["By their coarse meshes of k-points, the list's energies can be several meV off.", "Spins are opposed in half of the Mn–Mn pairs at 4.04 Å and in all at 5.71 Å. The spins form alternating (101) layers, 3.9 Å apart.", "This is the lowest state found from four collinear starts. The list's distances and energies, per Mn, are from rougher runs with fewer k-points, on the structure relaxed from parallel spins. With the two compared states relaxed and with the full k-points, this state lies 90 meV per Mn below parallel spins.", "In its magnetic order, a distortion shifts atoms by up to 0.02 Å, which is averaged out in the structure that is given."]}}